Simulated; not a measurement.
{"formula": "HfPt3", "space_group": "P6_3/mmc", "property": "relaxed structure and formation energy", "method": {"name": "r²SCAN", "program": "our DFT code", "known_error": "On alloys and other crystals with few anions or none in our tests, it missed measured formation enthalpies by 0.05 eV per atom and volumes by 1.5% on average. Its competing phases and elements may have used one too. Put on one zero, their energies agreed within 0.13 meV per atom in nine of ten, but about one magnetic run in fifty ended in another state."}, "notes": ["A learned potential took the relaxation's first steps, and DFT finished it. No distortion of lower symmetry was looked for, except any that an order of spins or orbitals brings, so the crystal may be unstable against one.", "The values with spin–orbit coupling rest on a further run, with no atom moved. All the others leave it out. In our tests on six compounds, our DFT code and VASP differed by 0.01 eV per atom on average in the coupling's effect on the formation energy.", "The hull is built from a list of measured and predicted phases of these elements, in the same method. Most of those were relaxed by a learned potential and then loosely by DFT, which in a few left the potential's cell as it was.", "In our tests the cohesive energies of 22 transition metals missed by 0.4 eV per atom on average, and a compound carries its elements' errors in proportion.", "The states at the Fermi level are averaged over about 0.1 eV.", "A label such as Hf1 counts that element's sites, in the structure's order.", "The formation energy is relative to hcp Hf and fcc Pt."], "caution": "Some of these results are doubtful; see the notes after them.", "structure": {"cell": {"a": 5.667, "c": 9.258}, "sites": [["Hf", "2a", 0, 0, 0], ["Hf", "2c", "1/3", "2/3", 0.25], ["Pt", "6g", 0.5, 0, 0], ["Pt", "6h", 0.8304, 0.6608, 0.25]], "relaxed_in": "r²SCAN", "before_relaxation": {"source": "a measured one from the Crystallography Open Database", "space_group": "P6_3/mmc", "cell": {"a": 5.636, "c": 9.208}, "sites": [["Hf", "2a", 0, 0, 0], ["Hf", "2c", "1/3", "2/3", 0.25], ["Pt", "6g", 0.5, 0, 0], ["Pt", "6h", 0.833, 0.666, 0.25]]}}, "values": {"formation_energy_eV_per_atom": -1.15, "energy_above_hull_meV_per_atom": 0, "cohesive_energy_eV_per_atom": 7.0, "band_gap_eV": 0.0, "states_at_fermi_level_per_eV_per_atom": 0.09, "unenhanced_sommerfeld_coefficient_mJ_per_K2_per_mol_of_atoms": 0.21, "density_g_per_cm3": 19.7, "volume_Å3_per_atom": 16.09, "magnetic_order": "none", "formation_energy_with_spin_orbit_eV_per_atom": -1.121, "band_gap_with_spin_orbit_eV": 0.0, "states_at_fermi_level_with_spin_orbit_per_eV_per_atom": 0.08, "dimensions_of_bonding": 3, "is_polar": false, "nearest_neighbours_Å": {"Pt–Pt": 2.78, "Hf–Pt": 2.83}, "neighbours": {"Hf1": "12 Pt (6 at 2.83 and 6 at 2.85 Å) [cuboctahedron]", "Hf2": "12 Pt at 2.83 Å [anticuboctahedron]", "Pt1": "8 Pt at 2.83 Å and 4 Hf at 2.83 Å [cuboctahedron]", "Pt2": "8 Pt (2 at 2.78, 4 at 2.83 and 2 at 2.88 Å) and 4 Hf (2 at 2.83 and 2 at 2.85 Å) [anticuboctahedron]"}, "lowest_mixture_of_other_formulas": [{"formula": "HfPt4", "space_group": "P4/mmm", "share_of_atoms": 0.5, "formation_energy_eV_per_atom": -0.922, "structure_is_from": "the Materials Project"}, {"formula": "Hf3Pt7", "space_group": "P-1", "share_of_atoms": 0.5, "formation_energy_eV_per_atom": -1.082, "structure_is_by_analogy": true}], "energy_above_that_mixture_meV_per_atom": -148}, "measured": ["Measured at an unlisted temperature: a = 5.636 Å and c = 9.208 Å (Transactions of the Metallurgical Society of AIME 215, 976, 1959; COD 1523507). The relaxed volume is 1.6% larger. In the measured cell, the relaxed fractional coordinates put every atom within 0.03 Å of its measured place.", "Measured: formation enthalpy -1.33 eV/atom (298 K).", "Measured: formation enthalpy -513 kJ/mol (298 K).", "Measured: formation enthalpy -513 kJ/mol, or -1.33 eV/atom (298 K).", "Measured: volume 15.83 Å³/atom (diffraction)."], "notes_on_the_results": {"notes": ["Another structure of this formula, one built by analogy with a form of TiPt₃, in space group P-3m1, is level with the crystal, and has nearly the same volume.", "The relaxed crystal is itself among the listed phases, one from the Materials Project, and the Materials Project or the COD lists a sample in its space group.", "No lower state came from starting with parallel spins.", "Its electrons could fill whole bands, but these overlap the next by at least 0.70 eV."]}, "run_times": {"relaxation_and_ground_state": ["Our DFT code, r²SCAN single point, 5 runs (16 atoms): from 16 s (144 k-points, light settings) to 39 s (144 k-points, spin-polarised, light settings) on 4 vCPUs (AMD EPYC), summing to 2.4 min.", "Our DFT code, r²SCAN relaxation (16 atoms, 196 k-points, 4 steps): 13 s on 16 vCPUs (AMD EPYC).", "Our DFT code, r²SCAN single point with band energies (16 atoms, 245 k-points, bands at 90 k-points): 18 s on 16 vCPUs (AMD EPYC).", "Our DFT code, r²SCAN single point with density of states (16 atoms, 100 k-points, 800-point k-mesh for the density of states): 13 s on 16 vCPUs (AMD EPYC).", "Our DFT code, r²SCAN+SOC single point with density of states (16 atoms, 100 k-points, 800-point k-mesh for the density of states): 49 s on 16 vCPUs (AMD EPYC).", "Together these used 34 vCPU-minutes."]}}